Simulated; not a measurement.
{"formula": "Gd3CuGeS7", "space_group": "P6_3", "property": "lattice thermal conductivity", "of": {"temperature_K": 300}, "method": {"name": "the phonons' Boltzmann equation with three-phonon, four-phonon and isotope scattering but none by spins, and wave-like tunnelling between branches, on forces from r²SCAN", "program": "The DFT code, phono3py 4.13 and FourPhonon 1.3, with our own scripts for the force constants", "known_error": "In our test of r²SCAN near 300 K on 44 crystals that are bonded in three dimensions, it lay typically 13% above single crystals' measured values and 50% above polycrystals', and one in ten was off by a factor of 2. None of those was a metal or a magnet, or held hydrogen."}, "notes": ["The crystal is taken as perfectly ordered, and any mixing of its elements on one kind of site, as in a solid solution, would usually lower the conductivity, and greatly if their masses differ widely.", "The conductivity is a mean over directions, for the perfect lattice as it is at 0 K, whether or not that survives to this temperature.", "The force constants were fitted to the forces in 58 randomly displaced supercells, with Born charges found by perturbation theory with PBEsol, on the crystal as relaxed in that.", "The strongest bonds set the cubic forces' share, which says little of a loosely held atom.", "The carriers' medians are weighted by the heat that each mode carries, and that of the free path needn't be the product of the other two. These medians follow whichever modes still carry the heat, so more scattering can raise them.", "Branches are counted from the lowest at each wavevector.", "The phonons' mesh has 275 wavevectors, and a listed mode's share of the heat is that of all its equivalent wavevectors together. The modes nearest Γ also stand for the longer waves that the mesh misses, so their shares, and those of the lowest frequencies, depend on the mesh.", "Tunnelling between branches is in the conductivity, and is left out of the shares of the heat and of the medians.", "An element's sites are numbered in the order in which the structure lists them.", "The heat capacity and the diffusivity too are the vibrations' alone.", "Wavevectors q are in the reciprocal axes of the conventional cell.", "The remaining notes are on the crystal's structure and ground state.", "The gap in r²SCAN is typically 20 to 30% too narrow, by our tests.", "r²SCAN can choose the wrong magnetic order, or give one to a crystal that really has none."], "caution": "The crystal's structure or ground state is in some doubt; see the notes after the results.", "structure": {"cell": {"a": 9.96, "c": 5.824}, "sites": [["Gd", "6c", 0.1315, 0.3573, 0], ["Cu", "2a", 0, 0, 0.0496], ["Ge", "2b", "1/3", "2/3", 0.417], ["S", "2b", "1/3", "2/3", 0.7921], ["S", "6c", 0.0961, 0.2555, 0.533], ["S", "6c", 0.1008, 0.58, 0.2601]], "relaxed_in": "r²SCAN", "starting_structure": "a calculated one from the Materials Project"}, "values": {"conductivity_W_per_m_K": 2.1, "conductivity_by_axis_W_per_m_K": {"a": 2.0, "b": 2.0, "c": 2.3}, "isotopically_pure_conductivity_W_per_m_K": 2.1, "conductivity_in_100_nm_grains_W_per_m_K": 1.4, "conductivity_by_axis_within_one_100_nm_grain_W_per_m_K": {"a": 1.3, "b": 1.3, "c": 1.6}, "frequency_below_which_heat_is_carried_in_100_nm_grains_cm-1": {"50%": 42, "90%": 101}, "percent_of_heat_by_the_lowest_three_branches_in_100_nm_grains": 69, "lattice_thermal_diffusivity_mm2_per_s": 1.2, "isochoric_heat_capacity_MJ_per_m3_K": 1.81, "heat_carriers": {"median_free_path_nm": 52, "median_speed_km_per_s": 2.4, "median_lifetime_ps": 16, "percent_of_heat_capacity_that_carries_half_the_heat": 0.36}, "frequency_below_which_heat_is_carried_cm-1": {"50%": 36, "90%": 76}, "percent_of_heat_by_frequency_cm-1": {"0 to 40": 59, "40 to 60": 24, "60 to 80": 9, "80 to 100": 3, "100 to 120": 2, "over 120": 4}, "percent_of_heat_by_branch": {"1": 25, "2": 26, "3": 28, "4": 4, "5": 2, "6": 2, "7 to 72": 13}, "modes_that_carry_the_most_heat": [{"branch": 3, "at": "q = (1/5, 0, 0)", "equivalent_wavevectors": 6, "frequency_cm-1": 36, "speed_km_per_s": 4.2, "lifetime_ps": 34, "percent_of_heat": 11.5}, {"branch": 3, "at": "q = (1/5, 0, 1/11)", "equivalent_wavevectors": 12, "frequency_cm-1": 43, "speed_km_per_s": 4.2, "lifetime_ps": 16, "percent_of_heat": 8.4}, {"branch": 2, "at": "q = (1/5, 0, 1/11)", "equivalent_wavevectors": 12, "frequency_cm-1": 25, "speed_km_per_s": 2.5, "lifetime_ps": 32, "percent_of_heat": 6.2}, {"branch": 1, "at": "q = (1/5, 0, 0)", "equivalent_wavevectors": 6, "frequency_cm-1": 20, "speed_km_per_s": 2.6, "lifetime_ps": 38, "percent_of_heat": 5.0}, {"branch": 2, "at": "q = (1/5, 0, 0)", "equivalent_wavevectors": 6, "frequency_cm-1": 21, "speed_km_per_s": 2.6, "lifetime_ps": 39, "percent_of_heat": 4.9}, {"branch": 1, "at": "q = (1/5, 0, 1/11)", "equivalent_wavevectors": 12, "frequency_cm-1": 21, "speed_km_per_s": 2.2, "lifetime_ps": 32, "percent_of_heat": 4.8}, {"branch": 3, "at": "q = (0, 0, 1/11)", "equivalent_wavevectors": 2, "frequency_cm-1": 21, "speed_km_per_s": 3.9, "lifetime_ps": 70, "percent_of_heat": 4.4}, {"branch": 2, "at": "q = (1/5, 0, 2/11)", "equivalent_wavevectors": 12, "frequency_cm-1": 34, "speed_km_per_s": 2.4, "lifetime_ps": 20, "percent_of_heat": 2.6}], "heat_capacity_weighted_anharmonic_linewidth_percent_of_frequency": 1.7, "cubic_forces_at_classical_thermal_displacements_percent_of_harmonic": 17, "four_phonon_percent_of_heat_carrying_phonons_scattering": 8, "tunnelling_percent_of_conductivity": 8}, "ground_state": {"method": "r²SCAN", "program": "dft", "energy_above_hull_meV_per_atom": 0, "magnetic_order": "ferrimagnetic", "kind_of_order_is_decided_in_this_method": false}, "notes_on_the_results": {"notes": ["The forces are those of the ferrimagnetic state that was calculated, at 0 K. Its spins then have less symmetry than the crystal, so the fit averages the force constants over their domains, and misses the harmonic forces by 0.4%. Heat that the spins carry is left out, and so is their scattering of phonons. That scattering would lower the lattice's part, above all where the spins are disordered. In our test at 300 K, MnF₂, MnO and MnTe, and NiO and Fe₂O₃ with a U, came out at 0.7 to 1.4 times their measured conductivities, but Cr₂O₃ at 3.4 times.", "The conductivity would be 8% higher without four-phonon scattering, and unchanged in the relaxation-time approximation.", "Our own correction for the longest sound waves, which phono3py's mesh samples poorly, gives 18% of the conductivity.", "The grains' walls are taken to scatter every phonon. The conductivity in grains includes 0.17 W/(m K) of tunnelling, which was calculated again with the walls' scattering added to the modes' widths. The values by axis within one grain include tunnelling.", "Tunnelling isn't calculated again for the mean values without four-phonon scattering and with one isotope of each element, but is held at 0.16 W/(m K).", "By the fitted force constants, the lowest optical mode at Γ is 48 cm⁻¹, moving the atoms mostly perpendicular to c, with 80% of its kinetic energy on Gd and 14% on S (10% on S2); and the lowest mode of the waves that double the cell, at M, is 44 cm⁻¹, moving the atoms mostly perpendicular to c, with 66% of its kinetic energy on Gd and 20% on S (12% on S2). A mode can be low because its atoms are heavy, so these shares needn't show which atom is held most loosely.", "A separate calculation of its harmonic spectrum, by frozen waves, found no imaginary mode at its own wavevectors.", "The remaining notes are on the crystal's structure and ground state.", "The magnetic order is undecided, since the lowest states are too close to rank with confidence."]}, "run_times": {"this_property": ["Drawing of randomly displaced supercells: 2 s on 4 vCPUs (AMD EPYC).", "r²SCAN single point, 62 runs (spin-polarised): from 30 s (72 atoms, 3 k-points) to 4.4 min (120 atoms, 12 k-points) on 16 vCPUs (AMD EPYC), summing to 82 min.", "PBEsol single point (24 atoms, 36 k-points, spin-polarised): 69 s on 4 vCPUs (AMD EPYC).", "PBEsol single point (24 atoms, 112 k-points, spin-polarised): 56 s on 16 vCPUs (AMD EPYC).", "PBEsol relaxation (24 atoms, 36 k-points, spin-polarised, 6 steps): 36 s on 16 vCPUs (AMD EPYC).", "PBEsol single point with band energies, 2 runs (24 atoms, 112 k-points, spin-polarised): 70 s (bands at 25 k-points) and 2.2 min (bands at 116 k-points) on 16 vCPUs (AMD EPYC).", "PBEsol DFPT permittivity and Born charges with their ground state (24 atoms, 96 k-points, further k-points of its own for the field's response, spin-polarised): 6.0 min on 16 vCPUs (AMD EPYC).", "phono3py and FourPhonon, phonon Boltzmann transport with three-phonon scattering and randomly sampled four-phonon processes, after a fit of force constants to given forces (24 atoms, 275 three-phonon q-points): 3.5 min on 16 vCPUs (AMD EPYC).", "Together these used 26 vCPU-hours."]}}